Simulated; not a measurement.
{"material": "amorphous Al₅₇La₃₄Lu₉ oxynitride with 17% N", "family": "amorphous high-κ oxides", "design": {"base": "Al", "second": "Lu", "second_percent": 9, "third": "La", "third_percent": 34, "fourth": null, "fourth_percent": 0, "nitrogen": 17}, "nominal_atomic_percent": {"Al": 23.92, "La": 14.27, "Lu": 3.78, "N": 9.86, "O": 48.16}, "method": "One cell of this glass, which learned potentials quenched from the melt and DFT then relaxed. One cell's values scatter about the glass's. Springs kept the hot anions from pairing. So fast a quench leaves more disorder than a real glass has, and the composition may really crystallise or unmix. VASP then calculated the cells in r²SCAN+rVV10 at one k-point, without spin. A cell counts as relaxed if no force is over 0.15 eV/Å. A learned potential proposes how the ions follow a strain or a field, and directions in which it slides are pinned. That can leave one cell's modulus a fifth too high. The moduli are Voigt's averages, an upper bound. Neighbours are counted within 1.32 times the cation's usual distance to its three nearest anions, and their means are over the cations. The mean bond length averages each kind of bond's median. The formation energy is from the elements' crystals and molecules, whose runs had their own cutoff and k-meshes, with no correction. The electrons' responses are plain r²SCAN's. The spectrum is of independent electrons on a finer mesh, with the empty bands raised by HSE06's shift. Tauc's line is fitted where α is 30,000 to 200,000 per cm, and no gap is given where it ends well below the cells' lowest transitions. The index is at 633 nm, from ε∞ in a finite field, with that spectrum's dispersion.", "check_against_measurements": {"summary": "Against measurements on dense films and bulk glasses of oxides and oxynitrides, this method's mean error, and its root-mean-square error in a change, were: density 1% low and 5% (45 cases); Young's modulus 18% low and 21% (29 cases); index 1% high and 3% (34 cases); dielectric constant κ 3% low and 37% (76 cases); Tauc gap 13% low and 23% (31 cases, and 1 with no value). Over amorphous materials of all sorts, they were 1% high and 2% for 50 bond lengths, and 1% high and 13% for 53 coordination numbers. No formation energy or thermal conductivity was compared.", "properties": {"density": {"bar": "met", "least_change_taken_as_resolved": "12%"}, "Young's modulus": {"bar": "missed, with an error in a change of 21% (23% among films), against a bar of 11% and 64% for predicting no change", "least_change_taken_as_resolved": "26%"}, "refractive index": {"bar": "missed, with an error in a change of 4.1% among films, against a bar of 3.5% and 19% for predicting no change", "least_change_taken_as_resolved": "7%"}, "dielectric constant κ": {"bar": "missed, with an error in a change of 37% (45% among films), against a bar of 15% and 90% for predicting no change", "least_change_taken_as_resolved": "57%"}, "Tauc gap": {"bar": "missed, with an error in a change of 23%, against a bar of 9% and 39% for predicting no change", "least_change_taken_as_resolved": "26%"}, "mean bond length": {"bar": "missed, with an error in a change of 2.7% among films, against a bar of 2% and 22% for predicting no change", "least_change_taken_as_resolved": "4%"}, "mean coordination number": {"bar": "missed, with an error in a change of 13% (15% among films), against a bar of 10% and 69% for predicting no change", "least_change_taken_as_resolved": "17%"}}}, "known_limit": "In the comparison with measurements, five of nine films with much La or Zr had a calculated κ of 1.6 to 1.8 times the measured one, though two of LaLuO₃ had a third too little. So a rise in κ that comes from adding either may not be real.", "atoms_in_the_cell": {"Al": 23, "La": 14, "Lu": 4, "N": 9, "O": 48}, "density_g_per_cm3": 5.104, "youngs_modulus_gpa": 113.977, "mean_coordination": 5.146, "mean_bond_length_angstrom": 2.172, "formation_energy_ev_per_atom": -3.115, "bulk_modulus_gpa": 95.107, "shear_modulus_gpa": 43.829, "failures": [], "structure_from_the_learned_potential": {"cubic_cell_side_angstrom": 11.057, "positions_angstrom": {"Al": [[9.932, 6.795, 5.712], [9.929, 10.666, 10.875], [3.796, 4.571, 7.203], [1.337, 7.326, 9.643], [4.125, 7.227, 9.306], [8.158, 4.507, 5.135], [0.289, 5.354, 10.892], [6.238, 10.776, 2.564], [5.244, 8.983, 7.267], [1.751, 10.846, 0.768], [0.403, 2.434, 4.629], [0.383, 2.045, 9.57], [4.298, 9.983, 9.847], [3.349, 1.654, 8.796], [5.404, 6.566, 5.129], [9.751, 9.789, 6.185], [8.981, 5.126, 2.018], [5.069, 1.315, 0.183], [2.282, 2.543, 6.706], [0.434, 5.551, 3.276], [9.677, 7.752, 9.685], [9.016, 0.207, 3.731], [4.382, 9.264, 4.535]], "La": [[5.889, 1.465, 6.22], [7.585, 8.065, 3.816], [10.963, 2.392, 1.656], [1.274, 10.25, 8.071], [2.108, 7.508, 5.53], [7.512, 10.456, 8.963], [8.069, 3.018, 10.035], [7.092, 6.173, 7.922], [4.55, 4.462, 10.785], [6.838, 7.627, 0.153], [0.073, 4.624, 7.774], [3.058, 7.891, 1.841], [6.622, 3.03, 2.594], [3.291, 4.298, 3.775]], "Lu": [[0.744, 10.494, 3.601], [3.546, 0.873, 3.45], [9.204, 1.667, 6.867], [10.38, 8.072, 1.685]], "N": [[4.087, 2.731, 7.431], [1.574, 1.788, 8.215], [10.499, 1.221, 3.697], [4.913, 7.692, 3.815], [9.357, 8.956, 0.005], [0.467, 0.441, 10.597], [5.318, 8.581, 9.09], [1.861, 1.032, 2.131], [2.011, 6.416, 3.418]], "O": [[7.681, 2.949, 5.741], [9.844, 10.678, 7.737], [9.024, 5.415, 6.418], [10.732, 5.337, 1.632], [0.964, 7.11, 0.328], [4.228, 5.434, 5.706], [7.598, 0.776, 2.886], [6.643, 9.213, 1.937], [8.692, 0.801, 10.737], [2.119, 4.326, 6.61], [6.683, 5.395, 10.08], [8.667, 10.997, 5.437], [0.44, 9.642, 5.707], [3.813, 9.119, 6.225], [2.853, 9.781, 3.782], [5.655, 11.0, 10.374], [10.255, 6.646, 3.976], [6.128, 2.702, 0.266], [8.768, 4.285, 3.532], [9.975, 2.617, 8.694], [1.5, 5.581, 9.481], [0.959, 9.456, 1.717], [3.707, 2.091, 10.449], [5.996, 7.573, 6.475], [3.152, 9.914, 0.151], [4.831, 2.488, 4.178], [5.043, 0.816, 1.861], [9.603, 9.616, 3.18], [8.319, 6.764, 1.879], [2.074, 1.827, 5.086], [2.667, 8.082, 8.846], [4.279, 6.86, 11.052], [0.416, 3.516, 10.671], [7.429, 1.587, 8.121], [6.889, 5.704, 4.791], [4.388, 5.682, 8.443], [5.414, 10.634, 4.165], [3.531, 10.958, 8.596], [0.356, 6.633, 6.573], [8.579, 3.717, 1.083], [10.748, 2.964, 6.101], [6.216, 10.392, 7.074], [9.914, 5.972, 9.948], [0.797, 3.821, 3.567], [8.086, 7.853, 8.958], [0.082, 8.309, 8.915], [4.716, 4.441, 2.017], [8.978, 8.232, 5.919]]}}, "structure_relaxed_by_dft": {"cubic_cell_side_angstrom": 11.06, "positions_angstrom": {"Al": [[9.938, 6.77, 5.711], [9.935, 10.658, 10.862], [3.771, 4.594, 7.219], [1.363, 7.321, 9.642], [4.15, 7.242, 9.314], [8.13, 4.491, 5.149], [0.298, 5.355, 10.891], [6.23, 10.78, 2.563], [5.205, 9.034, 7.299], [1.756, 10.833, 0.774], [0.424, 2.436, 4.605], [0.382, 2.025, 9.572], [4.312, 10.001, 9.872], [3.353, 1.66, 8.792], [5.378, 6.598, 5.183], [9.736, 9.752, 6.202], [8.977, 5.118, 2.0], [5.075, 1.336, 0.187], [2.24, 2.551, 6.71], [0.438, 5.554, 3.263], [9.692, 7.772, 9.668], [9.015, 0.191, 3.736], [4.383, 9.274, 4.559]], "La": [[5.875, 1.488, 6.229], [7.581, 8.044, 3.788], [10.95, 2.356, 1.633], [1.29, 10.242, 8.056], [2.126, 7.479, 5.543], [7.513, 10.48, 8.965], [8.08, 3.042, 10.028], [7.13, 6.21, 7.878], [4.585, 4.474, 10.774], [6.866, 7.655, 0.118], [0.069, 4.625, 7.799], [3.087, 7.9, 1.854], [6.625, 3.006, 2.604], [3.312, 4.3, 3.793]], "Lu": [[0.733, 10.463, 3.617], [3.535, 0.871, 3.459], [9.224, 1.652, 6.844], [10.394, 8.043, 1.663]], "N": [[4.064, 2.756, 7.432], [1.578, 1.767, 8.223], [10.492, 1.223, 3.704], [4.925, 7.702, 3.842], [9.346, 8.953, 11.058], [0.476, 0.431, 10.612], [5.333, 8.612, 9.115], [1.847, 0.995, 2.154], [2.008, 6.434, 3.417]], "O": [[7.699, 2.895, 5.68], [9.839, 10.661, 7.745], [9.055, 5.367, 6.415], [10.725, 5.37, 1.626], [0.997, 7.097, 0.326], [4.14, 5.514, 5.73], [7.602, 0.758, 2.883], [6.612, 9.204, 1.937], [8.717, 0.809, 10.721], [2.099, 4.337, 6.623], [6.72, 5.397, 10.039], [8.675, 10.964, 5.437], [0.425, 9.629, 5.731], [3.78, 9.163, 6.243], [2.857, 9.765, 3.787], [5.666, 11.021, 10.391], [10.236, 6.602, 3.978], [6.145, 2.716, 0.264], [8.652, 4.322, 3.513], [9.99, 2.606, 8.686], [1.517, 5.571, 9.481], [0.968, 9.441, 1.711], [3.722, 2.112, 10.441], [5.945, 7.617, 6.519], [3.164, 9.912, 0.164], [4.851, 2.517, 4.178], [5.052, 0.836, 1.863], [9.607, 9.602, 3.184], [8.291, 6.747, 1.86], [2.098, 1.852, 5.065], [2.686, 8.08, 8.832], [4.301, 6.876, 0.0], [0.406, 3.519, 10.665], [7.428, 1.629, 8.114], [6.851, 5.696, 4.941], [4.388, 5.692, 8.457], [5.41, 10.643, 4.166], [3.556, 10.965, 8.603], [0.352, 6.655, 6.595], [8.633, 3.686, 1.078], [10.826, 2.925, 6.115], [6.2, 10.426, 7.074], [9.933, 6.0, 9.949], [0.791, 3.823, 3.537], [8.115, 7.896, 8.913], [0.111, 8.329, 8.938], [4.705, 4.437, 2.015], [8.96, 8.193, 5.916]]}}, "run_times": ["melt and quench on the learned potential PET-MAD-S 1.6 (with VASP's single points, to correct its pressure), 6 runs (98 to 100 atoms): 7,310 to 9,673 s each on 4 vCPUs (AMD EPYC).", "r²SCAN+rVV10 relaxation in VASP, 6 runs (98 to 100 atoms): 1,185 to 2,424 s each on 16 vCPUs (AMD EPYC, Intel Xeon).", "r²SCAN response to a field in VASP, 4 runs (100 atoms): 2,470 to 4,573 s each on 16 vCPUs (AMD EPYC).", "r²SCAN+rVV10 force constants in VASP, 4 runs (100 atoms): 830 to 1,691 s each on 16 vCPUs (AMD EPYC, Intel Xeon).", "r²SCAN+rVV10 elastic constants in VASP, 6 runs (98 to 100 atoms): 1,178 to 3,973 s each on 16 vCPUs (AMD EPYC, Intel Xeon).", "HSE06 levels in VASP, 4 runs (100 atoms): 282 to 778 s each on 16 vCPUs (AMD EPYC, Intel Xeon).", "r²SCAN optical spectrum in VASP, 4 runs (100 atoms): 1,001 to 2,593 s each on 16 vCPUs (AMD EPYC, Intel Xeon)."]}